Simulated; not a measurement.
{"formula": "LiBeN", "space_group": "P2_1/c", "property": "Seebeck coefficient against doping and temperature", "of": {"carriers": "electrons"}, "method": {"name": "Boltzmann equation at a constant relaxation time, on HSE06's bands with spin–orbit coupling, as our own script fitted them to its levels and r²SCAN's", "program": "The DFT code and BoltzTraP2 26.3.1", "known_error": "In our only tests with gaps over 1 eV in r²SCAN, on three oxides and TiCoSb, whose gaps reach 2.2 eV, it fell short of all 14 measured coefficients, typically by a third."}, "notes": ["BoltzTraP2 interpolated the bands from 321 k-points that symmetry leaves distinct, and misses further points near the edges by about 1 meV.", "Each mass is that of one parabolic band with as many electrons and the same conductivity or Seebeck coefficient.", "The values without an axis are for grains of all orientations side by side. In so low a symmetry the axes are the conductivity's principal ones, which are found anew at each doping and temperature.", "While one sign of carrier conducts, the coefficient depends on how the relaxation time changes with energy, and not on its length. The second set of values has scattering in proportion to the density of states, which in doped crystals missed measurements by more, nearly always falling short, and sometimes had the wrong sign.", "The highest power factor is sought among the dopings of 10¹⁷ to 10²¹ per cm³ that give the coefficient the carriers' own sign, and leave the Fermi level within 0.5 eV of the gap.", "Doping only moves the Fermi level in the static crystal's bands, which is crude at 10²¹ per cm³. Phonon drag and polarons are left out, and whether the crystal can be so doped or so heated isn't calculated.", "The remaining notes are on the crystal's structure and ground state.", "The gap in r²SCAN is typically 20 to 30% too narrow, by our tests."], "caution": "Some of these results are doubtful; see the notes after them.", "structure": {"cell": {"a": 4.518, "b": 4.722, "c": 5.777, "beta": 125.09}, "sites": [["Li", "4e", 0.1763, 0.042, 0.4119], ["Be", "4e", 0.4189, 0.6073, 0.6071], ["N", "4e", 0.3482, 0.6958, 0.3001]], "relaxed_in": "r²SCAN", "starting_structure": "a measured one from the Crystallography Open Database"}, "values": {"net_doping_per_cm3": [1e+18, 1e+19, 1e+20, 1e+21], "seebeck_coefficient_microvolt_per_K": {"300 K": [-426, -233, -79, null], "600 K": [-516, -320, -141, null], "900 K": [-570, -372, -186, null]}, "seebeck_coefficient_with_scattering_by_density_of_states_microvolt_per_K": {"300 K": [-377, -190, -54, null], "600 K": [-468, -273, -103, null], "900 K": [-520, -323, -140, null]}, "seebeck_coefficient_by_axis_microvolt_per_K": {"best conducting": {"300 K": [-426, -233, -80, null], "600 K": [-516, -320, -141, null], "900 K": [-570, -373, -186, null]}, "second": {"300 K": [-426, -233, -80, null], "600 K": [-516, -320, -141, null], "900 K": [-571, -374, -188, null]}, "third": {"300 K": [-426, -233, -79, null], "600 K": [-514, -318, -138, null], "900 K": [-566, -369, -181, null]}}, "conductivity_over_relaxation_time_1e18_per_ohm_m_s": {"300 K": [0.05, 0.5, 4.8, null], "600 K": [0.049, 0.49, 4.8, null], "900 K": [0.048, 0.48, 4.7, null]}, "conductivity_over_relaxation_time_by_axis_1e18_per_ohm_m_s": {"best conducting": {"300 K": [0.072, 0.72, 7.0, null], "600 K": [0.071, 0.71, 7.0, null], "900 K": [0.07, 0.69, 6.9, null]}, "second": {"300 K": [0.043, 0.43, 4.2, null], "600 K": [0.042, 0.42, 4.2, null], "900 K": [0.042, 0.42, 4.1, null]}, "third": {"300 K": [0.034, 0.34, 3.3, null], "600 K": [0.033, 0.33, 3.2, null], "900 K": [0.032, 0.32, 3.1, null]}}, "fermi_level_above_the_conduction_band_bottom_eV": {"300 K": [-0.06, 0.0, 0.13, null], "600 K": [-0.18, -0.06, 0.11, null], "900 K": [-0.32, -0.14, 0.08, null]}, "conductivity_mass_in_electron_masses": {"300 K": [0.57, 0.57, 0.58, null], "600 K": [0.58, 0.58, 0.59, null], "900 K": [0.59, 0.59, 0.6, null]}, "seebeck_mass_in_electron_masses": {"300 K": [0.59, 0.59, 0.59, null], "600 K": [0.59, 0.59, 0.6, null], "900 K": [0.6, 0.6, 0.61, null]}, "highest_power_factor_over_relaxation_time_1e10_W_per_m_K2_s": {"300 K": 3.4, "600 K": 9.5, "900 K": 18}, "doping_at_that_power_factor_per_cm3": {"300 K": 4e+19, "600 K": 1e+20, "900 K": 2e+20}, "seebeck_coefficient_at_that_power_factor_microvolt_per_K": {"300 K": -129, "600 K": -131, "900 K": -126}, "gap_of_these_bands_eV": 3.9}, "ground_state": {"method": "r²SCAN", "program": "dft", "energy_above_hull_meV_per_atom": 0, "magnetic_order": "none"}, "notes_on_the_results": {"notes": ["The bands are r²SCAN's, corrected by a fit to HSE06's own levels at 68 k-points. Near the edges the fit misses a point that is left out of it by about 4 meV, on average.", "The bands have a gap of 3.90 eV, against a gap of 3.25 eV in r²SCAN with spin–orbit coupling.", "Within 0.3 eV of their bottom, the conduction bands have minima at Γ (one valley).", "A null Seebeck coefficient at one doping is where the Fermi level would lie over 0.5 eV beyond the gap, which wasn't calculated.", "The remaining notes are on the crystal's structure and ground state.", "Only estimates put some other structures of this formula higher, so one may still be lower. They rest partly on a stored DFT result in the DFT code's r²SCAN+rVV10, shifted by a fit to the scale of the DFT code's r²SCAN, and partly on structures that a learned potential relaxed, and DFT didn't."]}, "run_times": {"this_property": ["r²SCAN+SOC single point with band energies, 4 runs (12 atoms, 90 k-points): from 4 s (bands at 20 k-points) to 12 s (bands at 191 k-points) on 16 vCPUs (AMD EPYC), summing to 32 s.", "Gaussian-process model of a hybrid's correction to the bands, 3 runs: 2 s each on 4 vCPUs (AMD EPYC), summing to 6 s.", "HSE06+SOC single point with band energies, 2 runs (12 atoms, 48 k-points, light settings): 25 s (bands at 20 k-points) and 29 s (bands at 28 k-points) on 16 vCPUs (AMD EPYC).", "BoltzTraP2, band interpolation and Boltzmann transport (12 atoms, 7 bands, 321 irreducible k-points): 7 s on 4 vCPUs (AMD EPYC).", "BoltzTraP2, band interpolation and search for valleys (12 atoms, 7 bands, 321 irreducible k-points): 6 s on 4 vCPUs (AMD EPYC).", "Together these used 24 vCPU-minutes."]}}